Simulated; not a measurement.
{"formula": "KAmSe4", "space_group": "P4/nbm", "property": "electric field gradients and quadrupole couplings", "method": {"name": "r²SCAN+rVV10", "program": "dft", "known_error": "In our tests on 74 crystals, none a known magnet or with a U, 83 quadrupole couplings lay typically 10% from the measured ones, but small ones can be far off, and in four salts with nearly degenerate d orbitals Fe's Mössbauer splittings were mostly 1.6 to 3 times too large."}, "notes": ["The gradients are for atoms at rest. Vzz is the tensor's principal value of largest size. A coupling is the size of eQVzz/h, for the isotope's tabulated quadrupole moment Q (Stone, IAEA, INDC(NDS)-0833, 2021).", "Spin–orbit coupling is left out, which can move the gradients at and beside Am. In our tests it moved some heavy elements' by next to nothing, and Bi's in Bi₂Se₃ by over half.", "The gradients are those of the magnetic state, whose order, uneven filling of the orbitals or slight distortion can give a site a gradient or an asymmetry that the structure's symmetry forbids. Where it makes a site's atoms differ, the largest is given. An NQR line leaves out the hyperfine field of that order, which would split it.", "The remaining notes are on the crystal's structure and ground state.", "Nearly all the compounds of Am from which the hull is built are copies of like elements' compounds, so a missing competing phase is likelier than usual.", "A partly filled 5f shell has several states in r²SCAN, and a calculation can end in one that is up to 0.1 eV per atom above the lowest, with another gap and another ranking of the magnetic orders. In our tests against measurement, r²SCAN bound trivalent americium too weakly, by about 0.8 eV for each Am atom, and tetravalent by 0.4. So it can make americium divalent where it really isn't.", "The ground state's moments on americium are the spins alone, without the orbital moments that spin–orbit coupling brings. In trivalent americium, the usual kind, the orbital moment cancels the spin, so americium may really have no moment.", "r²SCAN puts the filled 5f levels of americium too high and the empty ones too low, which can close a gap, and then makes its magnetic order unreliable.", "r²SCAN+rVV10 can give a metal moments that are too large, or that the real one lacks, and can choose the wrong order."], "caution": "Some of these results are doubtful; see the notes after them.", "structure": {"origin_choice": 2, "cell": {"a": 6.253, "c": 8.326}, "sites": [["K", "2a", 0.25, 0.25, 0], ["Am", "2b", 0.25, 0.25, 0.5], ["Se", "8m", 0.1149, 0.8851, 0.2832]], "relaxed_in": "r²SCAN+rVV10", "starting_structure": "a calculated one, made by putting other elements into a structure from the Materials Project or the Crystallography Open Database, with its cell estimated from like compounds, by learned potentials and a fit to DFT's volumes"}, "values": {"sites": {"K": {"Vzz_1e21_V_per_m2": -0.98, "asymmetry": 0.0, "Vzz_axis": "along c", "isotope": "39K", "quadrupole_coupling_size_MHz": 1.42, "highest_NQR_line_MHz": 0.712}, "Am": {"Vzz_1e21_V_per_m2": null}, "Se": {"Vzz_1e21_V_per_m2": 51.3, "asymmetry": 0.3}}}, "ground_state": {"method": "r²SCAN+rVV10", "program": "dft", "energy_above_hull_meV_per_atom": 0, "magnetic_order": "ferromagnetic", "kind_of_order_is_decided_in_this_method": false}, "notes_on_the_results": {"notes": ["In 10²¹ V/m², Vzz comes out as +1.25 (asymmetry 0.00) at Am. That isn't given as a value, since the f shell may be partly filled, and this calculation can't be relied on for which of its orbitals are filled.", "At Se, a coarser mesh of k-points may change the gradient by up to a quarter, or by 0.04 × 10²¹ V/m² where it is small.", "The remaining notes are on the crystal's structure and ground state.", "The magnetic order is undecided, since the lowest states are too close to rank with confidence.", "Spin–orbit coupling takes the ground state's density of states at the Fermi level from 0.32 to 0.58 per eV per atom. So large a change may come from a sharp peak, and is then unreliable."]}, "run_times": {"this_property": ["r²SCAN+rVV10 single point with electric field gradients, 2 runs (12 atoms, spin-polarised): 53 s (256 k-points) and 59 s (576 k-points) on 16 vCPUs (Intel Xeon)."]}}